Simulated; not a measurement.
{"formula": "Ba3Sr3Ga4", "space_group": "Amm2", "property": "Bader charges", "method": {"name": "r²SCAN, with Bader's analysis of the density", "program": "our DFT code", "known_error": "In our tests on over 100 crystals, our DFT code's and VASP's mean charges of an element differed by 0.01 e in the median, and by about 0.3 e at most, in perchlorates, where our DFT code's match a calculation with all the electrons."}, "notes": ["Sites are numbered by element in the order of the structure's list, and are given only where an element's atoms differ by 0.05 e or more.", "A Bader charge is not an oxidation state: in a salt it's usually smaller, and in an alloy it also counts how the atoms share the space.", "Our own script averages the atoms' charges, and gives any maximum of the density on a bond between two like atoms of a non-metal or metalloid to those atoms."], "caution": "Some of these results are doubtful; see the notes after them.", "structure": {"cell": {"a": 5.08, "b": 11.961, "c": 12.195}, "sites": [["Ba", "2a", 0, 0, 0], ["Ba", "4e", 0.5, 0.2483, 0.0854], ["Sr", "2a", 0, 0, 0.6602], ["Sr", "4d", 0, 0.1676, 0.3349], ["Ga", "2b", 0.5, 0, 0.2362], ["Ga", "2b", 0.5, 0, 0.4403], ["Ga", "4e", 0.5, 0.1039, 0.8294]], "relaxed_in": "r²SCAN", "starting_structure": "a calculated one from the Alexandria database"}, "values": {"mean_charges_e": null}, "ground_state": {"method": "r²SCAN", "program": "our DFT code", "energy_above_hull_meV_per_atom": 63, "magnetic_order": "ferrimagnetic"}, "notes_on_the_results": {"notes": ["A run for this analysis departs from the ground state's: a moment differs by 0.18 μB. So one of the two isn't converged, or they are in different states. For that reason its figures, which follow, don't count as the crystal's values.", "Bader charges, in e, as each element's mean: Ba +0.71, Sr +1.26 and Ga −1.47.", "Where an element's atoms differ, their charges by site are: Ba1 +1.04, Ba2 +0.54, Ga1 −1.47, Ga2 −1.51 and Ga3 −1.45.", "The atoms' regions have mean volumes, in Å³, of: Ba 40.2, Sr 25.2 and Ga 43.6.", "The remaining notes are on the crystal's structure and ground state.", "DFT often gives a metal weak moments that the real one lacks, so this one's may not be real."]}, "run_times": {"this_property": ["Our DFT code, r²SCAN single point with Bader charges, 2 runs (10 atoms, 252 k-points, spin-polarised): 1.9 min each on 16 vCPUs (AMD EPYC)."]}}